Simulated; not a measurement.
{"formula": "Cs2Pb2TeS2", "space_group": "C2/m", "property": "band gap", "method": {"name": "HSE06, without phonons or spin–orbit coupling, but for the values that name the coupling", "program": "dft", "known_error": "In our tests on 56 compounds of Tl, Pb or Bi, HSE06 without spin–orbit coupling missed the measured gap by 0.5 eV on average, and was usually too wide."}, "notes": ["The change that spin–orbit coupling makes to the gap is from HSE06 made self-consistent with it.", "In our tests on 16 gaps under 4 eV, HSE06 with the coupling was 0.2 eV narrower than measured on average, and it can be 1 eV narrower in an ionic crystal.", "Coordinates of k are in the reciprocal axes of the conventional cell."], "structure": {"cell": {"a": 15.12, "b": 4.694, "c": 9.334, "beta": 119.41}, "sites": [["Cs", "4i", 0.4545, 0, 0.2667], ["Pb", "4i", 0.2149, 0, 0.3114], ["Te", "2a", 0, 0, 0], ["S", "4i", 0.1529, 0, 0.5312]], "relaxed_in": "r²SCAN+rVV10", "starting_structure": "a calculated one from the Alexandria database"}, "values": {"band_gap_eV": 1.54, "gap_type": "indirect", "valence_top_at": "zone-boundary point k = (0.5, 0.5, 0)", "conduction_bottom_at": "zone-boundary point k = (1, 0, 0)", "least_direct_gap_eV": 1.77, "least_direct_gap_at": "zone-boundary point k = (1, 0, 0)", "band_gap_with_spin_orbit_eV": 1.16, "least_direct_gap_with_spin_orbit_eV": 1.35}, "ground_state": {"method": "r²SCAN+rVV10", "program": "dft", "energy_above_hull_meV_per_atom": 96, "band_gap_eV": 1.26, "band_gap_with_spin_orbit_eV": 0.91, "magnetic_order": "none"}, "run_times": {"this_property": ["HSE06 single point with band energies, 2 runs (7 atoms): 13 s (16 k-points, bands at 2 k-points) and 39 s (54 k-points, bands at 7 k-points) on 16 vCPUs (Intel Xeon).", "HSE06+SOC single point with band energies (7 atoms, 16 k-points, bands at 2 k-points): 2.2 min on 16 vCPUs (Intel Xeon).", "Together these used 49 vCPU-minutes."]}}